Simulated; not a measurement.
{"formula": "C14H12MnN6O6", "space_group": "P2_1/c", "property": "band gap", "method": {"name": "HSE06, without phonons or spin–orbit coupling", "program": "dft", "known_error": "In our tests on eight chalcogenides of divalent manganese, HSE06 missed the measured gap by 0.3 eV on average, and was about 1 eV too narrow in the one oxide."}, "notes": ["The least direct gap is taken within one spin.", "Excitations within a partly filled d shell can absorb light far below this gap.", "Coordinates of k are in the reciprocal axes of the conventional cell.", "The remaining notes are on the crystal's structure and ground state.", "r²SCAN+rVV10 can choose the wrong magnetic order, or give one to a crystal that really has none."], "caution": "The crystal's structure or ground state is in some doubt; see the notes after the results.", "structure": {"cell": {"a": 13.006, "b": 5.242, "c": 10.594, "beta": 100.05}, "sites": [["Mn", "2a", 0, 0, 0], ["C", "4e", 0.1913, 0.2406, 0.9437], ["C", "4e", 0.1992, 0.7003, 0.1592], ["C", "4e", 0.231, 0.0424, 0.036], ["C", "4e", 0.3057, 0.6602, 0.2021], ["C", "4e", 0.3385, 0.0201, 0.0777], ["C", "4e", 0.3764, 0.6771, 0.6614], ["C", "4e", 0.4073, 0.2096, 0.0365], ["O", "4e", -0.0048, 0.2269, 0.6554], ["O", "4e", 0.0904, 0.2598, 0.9045], ["O", "4e", 0.498, 0.7258, 0.4185], ["N", "4e", 0.1621, 0.6147, 0.5781], ["N", "4e", 0.255, 0.1026, 0.3998], ["N", "4e", 0.3593, 0.1257, 0.4463], ["H", "4e", 0.0343, 0.2236, 0.7434], ["H", "4e", 0.0419, 0.5636, 0.8629], ["H", "4e", 0.1416, 0.5787, 0.1917], ["H", "4e", 0.3315, 0.5059, 0.268], ["H", "4e", 0.4049, -0.0209, 0.4224], ["H", "4e", 0.4596, 0.6976, 0.6939]], "relaxed_in": "r²SCAN+rVV10", "starting_structure": "a measured one from the Crystallography Open Database"}, "values": {"band_gap_eV": 3.0, "gap_type": "between opposite spins", "valence_top_at": "zone-boundary point k = (0, 0.5, 0.5)", "conduction_bottom_at": "zone-boundary point k = (0, 0.5, 0.5)", "least_direct_gap_eV": 3.03, "least_direct_gap_at": "zone-boundary point k = (0.5, 0.5, −0.5)"}, "ground_state": {"method": "r²SCAN+rVV10", "program": "dft", "energy_above_hull_meV_per_atom": 207, "band_gap_eV": 1.35, "magnetic_order": "ferromagnetic", "kind_of_order_is_decided_in_this_method": false}, "notes_on_the_results": {"notes": ["The valence top is in the majority spin, and the conduction bottom in the other.", "The remaining notes are on the crystal's structure and ground state.", "The magnetic order is undecided, since the lowest states are too close to rank with confidence."]}, "run_times": {"this_property": ["HSE06 single point with band energies (78 atoms, 12 k-points, bands at 6 k-points, spin-polarised): 63 s on 32 vCPUs (Intel Xeon)."]}}